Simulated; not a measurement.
{"formula": "Sr4TeSe3", "space_group": "P2/c", "property": "orbital make-up of the electronic states", "method": {"name": "r²SCAN+rVV10, with Löwdin's projections of the states", "program": "our DFT code", "known_error": "In our tests on 61 crystals, our DFT code and VASP agreed within 0.05 eV on a centre and 1 point on a share nine times in ten, but another choice of orbitals often changes a share by 10 to 60% of itself, and typically moves a centre by 0.1 eV, or by 0.3 for an early metal's d and 0.7 for a metal's p."}, "notes": ["Our DFT code projects the states on free atoms' orbitals, made orthogonal by Löwdin's method, and our own script averages over energy, so counts and shares are approximate.", "A shell's centre is the mean energy of the middle 80% of its filled states, over all its element's atoms, and its marks are the means around their 10% and 90% points. Its count includes its share of the bonds, so a formally empty shell has one too.", "Energies are from the valence-band top, and states are counted down to −17 eV. A shell may have gaps between its marks, so its centre is a mean and needn't be a level. Weight in a distant band can pull a mark far out, and the centre too.", "The shares of the highest filled and the lowest empty state are means over any states that are degenerate with them. Those within 0.3 eV can differ, since a flatter band nearby can outweigh that state.", "The rest of the states lies in shells that aren't named, such as most elements' outer s, or in no orbital, as between the atoms. Most metals' empty p shells aren't projected on, so their neighbours' counts and shares take in part of that weight.", "The empty d shell of Sr is projected on for the shares, and not for the counts.", "The d shell of Sr is wide enough to take in part of the neighbours' states, so its weight in the filled states can be too high.", "These states are calculated without spin–orbit coupling, which would split Se 4p and Te 5p.", "The remaining notes are on the crystal's structure and ground state.", "The gap in r²SCAN+rVV10 is typically 20 to 30% too narrow, by our tests.", "With spin–orbit coupling a gap in r²SCAN+rVV10 is usually too narrow, so it needn't be nearer the real one than the gap without."], "structure": {"cell": {"a": 7.779, "b": 8.989, "c": 7.776, "beta": 109.5}, "sites": [["Sr", "4g", 0.2522, 0.1184, 0.0073], ["Sr", "4g", 0.2626, 0.3679, 0.4981], ["Te", "2e", 0, 0.6256, 0.25], ["Se", "2e", 0, 0.1233, 0.25], ["Se", "2f", 0.5, 0.3731, 0.25], ["Se", "2f", 0.5, 0.8769, 0.25]], "relaxed_in": "r²SCAN+rVV10", "starting_structure": "a calculated one from the Alexandria database"}, "values": {"filled_shells": {"Te 5s": {"electrons_per_atom": 1.8, "centre_eV": -9.52, "lower_mark_eV": -9.6, "upper_mark_eV": -9.4}, "Te 5p": {"electrons_per_atom": 5.5, "centre_eV": -1.06, "lower_mark_eV": -2.2, "upper_mark_eV": -0.4}, "Se 4p": {"electrons_per_atom": 5.5, "centre_eV": -1.42, "lower_mark_eV": -2.3, "upper_mark_eV": -0.8}}, "shares_within_0.3_eV_of_the_valence_band_top_percent": {"Se 4p": 46, "Te 5p": 45, "Sr 4d": 7, "the rest": 2}, "shares_within_0.3_eV_of_the_conduction_band_bottom_percent": {"Sr 4d": 95, "Se 4p": 2, "Te 5p": 1, "the rest": 3}, "shares_of_the_highest_filled_state_percent": {"Se 4p": 51, "Te 5p": 46, "Sr 4d": 2, "the rest": 1}, "shares_of_the_lowest_empty_state_percent": {"Sr 4d": 98, "the rest": 2}}, "ground_state": {"method": "r²SCAN+rVV10", "program": "our DFT code", "energy_above_hull_meV_per_atom": 17, "magnetic_order": "none"}, "run_times": {"this_property": ["Our DFT code, r²SCAN+rVV10 single point with density of states, 2 runs (16 atoms, 48 k-points, 448-point k-mesh for the density of states): 73 to 94 s each on 16 vCPUs (AMD EPYC).", "Of these, the runs added for the analysis of the shells (methods run: r²SCAN+rVV10) used 25 vCPU-minutes.", "Of these, the runs added for the analysis of the band edges (methods run: r²SCAN+rVV10) used 19 vCPU-minutes.", "A calculation may also rest on runs that weren't added for it."]}}